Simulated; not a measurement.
{"formula": "HfCrAl4", "space_group": "Pmma", "property": "orbital make-up of the electronic states", "method": {"name": "r²SCAN, with Löwdin's projections of the states", "program": "our DFT code", "known_error": "In our tests on 61 crystals, our DFT code and VASP agreed within 0.05 eV on a centre and 1 point on a share nine times in ten, but another choice of orbitals often changes a share by 10 to 60% of itself, and typically moves a centre by 0.1 eV, or by 0.3 for an early metal's d and 0.7 for a metal's p."}, "notes": ["Our DFT code projects the states on free atoms' orbitals, made orthogonal by Löwdin's method, and our own script averages over energy, so counts and shares are approximate.", "A shell's centre is the mean energy of the middle 80% of its filled states, over all its element's atoms, and its marks are the means around their 10% and 90% points. Its count includes its share of the bonds, so a formally empty shell has one too.", "Energies are from the Fermi level, and states are counted down to −17 eV. A shell may have gaps between its marks, so its centre is a mean and needn't be a level. Weight in a distant band can pull a mark far out, and the centre too.", "Densities of states are of both spins, and are converged to about 5%, except beside narrow peaks and in dips. Those at the Fermi level are averaged over about 0.1 eV, so beside a steep edge they take in its tail.", "The rest of the states lies in shells that aren't named, such as most elements' outer s, or in no orbital, as between the atoms. Most metals' empty p shells aren't projected on, so their neighbours' counts and shares take in part of that weight.", "These states are calculated without spin–orbit coupling, which would split Hf 5d.", "The remaining notes are on the crystal's structure and ground state.", "r²SCAN puts the magnetic metals Cr, Fe and Co too low in energy beside many of their compounds, so one that has been made can seem unstable, most of all where that element is among its competing phases.", "r²SCAN can give a metal moments that are too large, or that the real one lacks, and can choose the wrong order."], "values": {"filled_shells": {"Hf 5d": {"electrons_per_atom": 3.1, "centre_eV": -2.26, "lower_mark_eV": -5.4, "upper_mark_eV": -0.4}, "Cr 3d": {"electrons_per_atom": 5.5, "centre_eV": -1.79, "lower_mark_eV": -4.0, "upper_mark_eV": -0.4}, "Al 3p": {"electrons_per_atom": 2.2, "centre_eV": -3.72, "lower_mark_eV": -7.8, "upper_mark_eV": -0.9}}, "states_at_the_fermi_level_per_eV_per_atom": 0.39, "mean_states_per_eV_per_atom_in_ranges_from_the_fermi_level": {"−1.5 to 0 eV": 0.6, "−0.3 to 0 eV": 0.55, "0 to 0.3 eV": 0.3, "0 to 1.5 eV": 0.51}, "shares_at_the_fermi_level_percent": {"Cr 3d": 40, "Al 3p": 30, "Hf 5d": 19, "the rest": 11}, "states_at_the_fermi_level_per_eV_per_atom_of_its_element": {"Hf 5d": 0.45, "Cr 3d": 0.92, "Al 3p": 0.17}}, "structure": {"cell": {"a": 7.665, "b": 3.945, "c": 6.575}, "sites": [["Hf", "2e", 0.25, 0, 0.3735], ["Cr", "2e", 0.25, 0, 0.7852], ["Al", "2a", 0, 0, 0], ["Al", "2f", 0.25, 0.5, 0.0459], ["Al", "4j", 0.0591, 0.5, 0.6839]], "relaxed_in": "r²SCAN", "starting_structure": "a guess, made by putting other elements into a known structure and scaling its cell"}, "ground_state": {"method": "r²SCAN", "program": "our DFT code", "energy_above_hull_meV_per_atom": 255, "magnetic_order": "antiferromagnetic"}, "notes_on_the_results": {"notes": ["Within 1.5 eV of the Fermi level the density of states, per eV and atom and averaged over about 0.1 eV, is highest (0.80) at −1.30 eV. Within 1.5 eV of the Fermi level it is lowest (0.28) at +0.20 eV."]}, "run_times": {"this_property": ["Our DFT code, r²SCAN single point with density of states (24 atoms, 135 k-points, 765-point k-mesh for the density of states, spin-polarised): 1.8 min on 16 vCPUs (AMD EPYC)."]}}